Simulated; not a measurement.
{"formula": "ScZr2", "space_group": "Cmcm", "property": "electric field gradients and quadrupole couplings", "method": {"name": "r²SCAN", "program": "dft", "known_error": "In our tests on 74 crystals, 83 quadrupole couplings of various elements lay typically 10% from the measured ones, and within 25% four times in five, though small ones can be far off."}, "notes": ["The gradients are for atoms at rest. Vzz is the tensor's principal value of largest size. A coupling is the size of eQVzz/h, for the isotope's tabulated quadrupole moment Q (Stone, IAEA, INDC(NDS)-0833, 2021)."], "caution": "Some of these results are doubtful; see the notes after them.", "values": {"sites": {"Sc": {"Vzz_1e21_V_per_m2": 2.37, "asymmetry": 0.07, "Vzz_axis": "along c", "isotope": "45Sc", "quadrupole_coupling_size_MHz": 12.6, "highest_NQR_line_MHz": 2.7}, "Zr": {"Vzz_1e21_V_per_m2": 5.05, "asymmetry": 0.31, "isotope": "91Zr", "quadrupole_coupling_size_MHz": 21.5, "highest_NQR_line_MHz": 6.33}}}, "structure": {"cell": {"a": 9.845, "b": 5.637, "c": 5.123}, "sites": [["Sc", "4c", 0, 0.1702, 0.25], ["Zr", "8g", 0.1685, 0.6657, 0.25]], "relaxed_in": "r²SCAN", "starting_structure": "a calculated one from the Open Quantum Materials Database"}, "ground_state": {"method": "r²SCAN", "program": "dft", "energy_above_hull_meV_per_atom": 8, "magnetic_order": "none"}, "notes_on_the_results": {"notes": ["At Zr, a coarser mesh of k-points may change the gradient by up to a quarter, or by 0.04 × 10²¹ V/m² where it is small."]}, "run_times": {"this_property": ["r²SCAN single point with electric field gradients (6 atoms, 2,880 k-points): 14 s on 16 vCPUs (AMD EPYC).", "r²SCAN single point with electric field gradients (6 atoms, 1,344 k-points): 21 s on 4 vCPUs (AMD EPYC).", "Together these used 5.1 vCPU-minutes."]}}